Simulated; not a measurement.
{"step": "Al(CH3)* → Al* + CH3*", "face": "Al₃Ta(110)", "about": "Part of a network of reactions for the thermal atomic layer deposition of Al3Ta on itself. The slab was cut from the crystal at rev-vdW-DF2's lattice (a = 3.846, c = 8.550 Å), and is 8.1 Å thick, with its lowest 57% of atoms held and Al outermost. In rev-vdW-DF2 it had the lowest surface energy of 23 endings of 9 low-index faces that aren't polar, each in its smallest cell, at chemical potentials midway between those of the film's equilibria with its two neighbouring solids. In rev-vdW-DF2's tests of this slab with Cl, CO and an adatom, a finer k-mesh than the energies' moved an energy of adsorption by up to 0.01 eV (0.7%), a wider cell (where the site was the same) by 0.01 eV (0.6%), and more held layers by 0.04 eV (2.3%), where the percentages are of those energies' mean size.", "method": "Plane-wave PAW DFT in our DFT code. rev-vdW-DF2 made the structures and vibrations, from starts that learned potentials proposed, and r²SCAN+rVV10, optB88-vdW and RPBE are single points on those structures. optB88-vdW is close kin to rev-vdW-DF2, so their agreement shows little, and RPBE has no dispersion, so it binds large fragments too weakly. A star marks what is adsorbed. Each fragment is alone in its cell on a clean face, where a film that grows is crowded and rough. Energies are electronic, with no zero-point energy unless they say so. The slab is Al66Ta18, with its lowest 48 atoms held, in a cell of 1.40 nm² by 25 Å, with a dipole correction. Its k-mesh is 2×2 shifted for structures and 3×3 for energies, which are extrapolated from a Gaussian smearing of 0.2 eV. Each energy had a search for lower electronic states. rev-vdW-DF2's also tested for a magnet, and the other methods have spin only where it found one. Wavenumbers are with the slab held still, so by the reduced mass the stretch of a bond to one of its atoms is too low, by up to about half where that atom is much the lighter. Reactants and products are each at their lowest found, and apart, from runs that aren't among those timed here. Atoms count as bonded within 1.22 times the sum of their covalent radii plus 0.1 Å, and hollows of different stacking aren't told apart.", "search": "The learned potential PET-MAD began 18 scans and 40 guesses with the bonds half made, and refined the lowest, which it also tried at 24 other places. Another learned potential climbed from 32 copies of the lowest tops. DFT tried 3 of the lowest paths, and a lower one may exist. Moves between sites and conformers are taken to be faster than the step. One calculator jumped between all these structures, which is the likely cause of any warning on its trajectory's energy.", "known_errors": ["Against 15 barriers of small molecules on Ru, Rh, Ir and NiAl, derived from measurements (three are those of functionals that match molecular beams, one of them RPBE), the mean absolute error was 0.41 eV (46% of the mean size) in rev-vdW-DF2, 0.50 (55%) in r²SCAN+rVV10, 0.35 (39%) in optB88-vdW and 0.16 (18%) in RPBE. On average rev-vdW-DF2 put the 7 from the gas 0.56 eV (77%) too low, the 5 splittings on the surface 0.29 eV (31%) too low and the 3 recombinations 0.28 eV (22%) too high. In rev-vdW-DF2, 29 differences between them of over 0.2 eV (0.87 on average) were 58% off, and 86% had the right sign. So rev-vdW-DF2 missed our pass mark (0.2 eV and 25%, with differences under 50% off and 85% right in sign). RPBE met it. Trends between faces are barely tested. No measured case had a halogen, a precursor or a large ligand, or was on Mo or a silicide.", "In all 26 whole reactions that were checked against tabulated enthalpies (of metal halides, carbonyls and RuO₄), all four methods put the way from the gaseous precursor to the film too far uphill, by a mean 1.6 to 1.9 eV a molecule (47% to 57% of the mean size). Their spread doesn't show this error, and how it's shared among the steps is unknown.", "A random 162 steps were searched again on PET-MAD alone, about three times as hard and from another seed. In rev-vdW-DF2 its top was over 0.1 eV lower (about 14% of a typical barrier) in 24, and that much higher in 11. Only 10 of the lower ones were converged saddles that lead to the products, and those were at most 0.5 eV lower.", "As a test of the program alone, VASP made r²SCAN+rVV10 single points on the same structures for 1099 steps of smaller fragments without spin. Its barriers differed from our DFT code's by a mean 0.004 eV (0.6% of their mean size), and by at most 0.03."], "outcome": "The top is a saddle that was converged on DFT's forces, with a negative curvature along its mode. DFT relaxations from its two sides gave the structures before and after it. Those could stop at 0.05 eV/Å, so either may be a shelf and no true minimum.", "top_above_the_reactants_eV": {"rev-vdW-DF2": 0.55, "r²SCAN+rVV10": 0.65, "optB88-vdW": 0.56, "RPBE": 0.62, "range": "0.10 eV, 17% of their mean size (0.10 eV without RPBE)"}, "reaction_energy_eV": {"rev-vdW-DF2": -0.06, "r²SCAN+rVV10": 0.07, "optB88-vdW": -0.09, "RPBE": -0.04, "range": "0.16 eV, of values near zero (0.16 eV without RPBE)", "signs": "differ"}, "rates": {"about": "By transition-state theory, at kT/h over the highest in free energy of the top and the two sides, with no tunnelling, diffusion or count of equivalent paths. Where two fragments meet, a constant is per site, and is to be multiplied by both coverages. The adsorbate's atoms vibrate harmonically on a rigid slab, with imaginary modes and those under 50 cm⁻¹ raised to that, which understates the entropy of what is loosely bound.", "°C": [200, 300, 400], "forward": {"rev-vdW-DF2_zero_point_change_to_the_top_eV": -0.03, "rev-vdW-DF2_prefactor_over_the_top_at_300_°C_per_s": "4.4e+11", "log10_rate_constant_per_s": {"rev-vdW-DF2": [6.1, 7.0, 7.7], "r²SCAN+rVV10": [5.0, 6.2, 7.0], "optB88-vdW": [6.0, 7.0, 7.7], "RPBE": [5.3, 6.4, 7.2], "range": [1.1, 0.8, 0.7], "range_without_RPBE": [1.1, 0.8, 0.7]}}, "backward": {"rev-vdW-DF2_zero_point_change_to_the_top_eV": -0.02, "rev-vdW-DF2_prefactor_over_the_top_at_300_°C_per_s": "6.9e+11", "log10_rate_constant_per_s": {"rev-vdW-DF2": [5.5, 6.6, 7.4], "r²SCAN+rVV10": [5.8, 6.9, 7.6], "optB88-vdW": [5.1, 6.2, 7.1], "RPBE": [4.9, 6.1, 7.0], "range": [0.9, 0.8, 0.6], "range_without_RPBE": [0.7, 0.7, 0.5]}}}, "in_rev-vdW-DF2": {"apart": {"Al(CH3)*": "Al to 4 Al and 1 Ta", "Al*": "Al to 5 Al", "CH3*": "C to 1 Al"}, "along_the_path": {"before": {"eV_against_the_top_on_the_structures_mesh": -0.56, "parting_Al1–C2_Å": 1.98, "bonded": "Al to 5 Al"}, "top": {"eV_against_the_top_on_the_structures_mesh": 0.0, "parting_Al1–C2_Å": 2.16, "bonded": "Al to 5 Al; C to 1 Al"}, "after": {"eV_against_the_top_on_the_structures_mesh": -0.49, "parting_Al1–C2_Å": 3.56, "bonded": "Al to 5 Al; C to 1 Al"}}, "at_the_top": {"bonds_to_the_slab_Å": {"Al1–Al(s)": [2.62, 2.71, 2.8, 2.9, 3.17], "C2–Al(s)": [2.36]}, "own_bonds_Å": {"Al1–C2": 2.16, "C2–H3": 1.1, "C2–H4": 1.11, "C2–H5": 1.1}, "bader_charge_e": -0.34, "bader_charges_e": {"Al1": 0.49, "C2": -0.84, "H3": 0.01, "H4": -0.01, "H5": 0.01}, "work_function_eV": {"clean": 4.01, "with_it": 3.96}, "largest_move_of_a_slab_atom_Å": 0.18, "wavenumbers_cm-1": "106i 102 112 161 196 232 384 477 623 1177 1364 1387 2850 2919 2985", "structure_Å": "Al1 0.00 0.00 1.45; C2 1.22 -1.50 2.42; H3 2.08 -0.89 2.75; H4 1.62 -2.52 2.26; H5 0.52 -1.64 3.27; Al(s) -0.38 0.14 -1.22; Al(s) -1.69 -1.92 0.07; Al(s) 0.98 2.25 0.11; Al(s) 1.02 -2.02 0.13; Al(s) -1.71 2.26 0.02"}}, "run_times": ["a search for a fragment's poses with the learned potential PET-MAD (89 atoms): 220 s on 16 vCPUs (Intel Xeon).", "a search for a step's saddles with the learned potential PET-MAD (89 atoms): 847 s on 16 vCPUs (Intel Xeon).", "rev-vdW-DF2 search for a saddle and its ends in our DFT code, with the learned potential PET-MAD choosing the steps, 2 runs (89 atoms): 588 to 799 s each on 16 vCPUs (AMD EPYC, Intel Xeon).", "rev-vdW-DF2 relaxation of a slab in our DFT code (84 atoms): 35 s on 16 vCPUs (AMD EPYC).", "rev-vdW-DF2 single point on a slab in our DFT code, with a search for lower electronic states, 3 runs (84 to 89 atoms): 18 to 240 s each on 16 vCPUs (AMD EPYC).", "r²SCAN+rVV10 single point on a slab in our DFT code, with a search for lower electronic states, 2 runs (84 to 89 atoms): 126 to 314 s each on 16 vCPUs (AMD EPYC, Intel Xeon).", "optB88-vdW single point on a slab in our DFT code, with a search for lower electronic states, 2 runs (84 to 89 atoms): 29 to 58 s each on 16 vCPUs (AMD EPYC).", "RPBE single point on a slab in our DFT code, with a search for lower electronic states, 2 runs (84 to 89 atoms): 28 to 48 s each on 16 vCPUs (AMD EPYC).", "searches for saddles and their ends with a learned potential, and not DFT (89 atoms): 27 s on one shared H100.", "rev-vdW-DF2 force constants of an adsorbate by finite differences in our DFT code (89 atoms): 441 s on 16 vCPUs (AMD EPYC)."]}